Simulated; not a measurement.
{"formula": "La4PdTe3", "space_group": "P2/c", "property": "relaxed structure and formation energy", "method": {"name": "r²SCAN+rVV10", "program": "dft"}, "notes": ["A learned potential took the relaxation's first steps, and DFT finished it. No distortion of lower symmetry was looked for, except any that an order of spins or orbitals brings, so the crystal may be unstable against one.", "The values with spin–orbit coupling rest on a further run, with no atom moved. All the others leave it out.", "The hull is built from a list of measured and predicted phases of these elements, in the same method. Most of those were relaxed by a learned potential and then loosely by DFT, which in a few left the potential's cell as it was.", "In our tests the cohesive energies of 22 transition metals missed by 0.4 eV per atom on average, and a compound carries its elements' errors in proportion.", "The states at the Fermi level are averaged over about 0.1 eV.", "A label such as La1 counts that element's sites, in the structure's order.", "Our list of phases has no other structure of this formula, so none was compared."], "values": {"formation_energy_eV_per_atom": -1.541, "energy_above_hull_meV_per_atom": 46, "cohesive_energy_eV_per_atom": 5.15, "band_gap_eV": 0.0, "states_at_fermi_level_per_eV_per_atom": 0.59, "unenhanced_sommerfeld_coefficient_mJ_per_K2_per_mol_of_atoms": 1.38, "density_g_per_cm3": 6.66, "volume_Å3_per_atom": 32.58, "magnetic_order": "none", "formation_energy_with_spin_orbit_eV_per_atom": -1.537, "band_gap_with_spin_orbit_eV": 0.0, "states_at_fermi_level_with_spin_orbit_per_eV_per_atom": 0.58, "dimensions_of_bonding": 3, "is_polar": false, "nearest_neighbours_Å": {"La–Pd": 2.93, "La–Te": 3.17}, "neighbours": {"La1": "2 Pd at 2.93 and 3.10 Å and 4 Te at 3.21 to 3.42 Å", "La2": "1 Pd at 3.09 Å and 5 Te at 3.17 to 3.30 Å", "Pd": "6 La (2 at 2.93, 2 at 3.09 and 2 at 3.10 Å) [octahedron, angles 85 to 93°]", "Te1": "6 La (2 at 3.18, 2 at 3.22 and 2 at 3.23 Å)", "Te2": "6 La (2 at 3.17, 2 at 3.30 and 2 at 3.35 Å)", "Te3": "6 La (2 at 3.19, 2 at 3.21 and 2 at 3.42 Å)"}, "lowest_mixture_of_other_formulas": [{"formula": "LaTe", "space_group": "Fm-3m", "share_of_atoms": 0.75, "formation_energy_eV_per_atom": -1.842, "structure_is_from": "the Materials Project"}, {"formula": "LaPd", "space_group": "Cmcm", "share_of_atoms": 0.25, "formation_energy_eV_per_atom": -0.822, "structure_is_from": "the Materials Project"}], "energy_above_that_mixture_meV_per_atom": 46}, "structure": {"cell": {"a": 7.93, "b": 9.069, "c": 7.664, "beta": 108.94}, "sites": [["La", "4g", 0.2242, 0.1158, 0.0118], ["La", "4g", 0.2421, 0.3642, 0.4913], ["Pd", "2e", 0, 0.1242, 0.25], ["Te", "2e", 0, 0.6239, 0.25], ["Te", "2f", 0.5, 0.379, 0.25], ["Te", "2f", 0.5, 0.8749, 0.25]], "relaxed_in": "r²SCAN+rVV10", "before_relaxation": {"source": "a calculated one from the Alexandria database", "space_group": "P2/c", "cell": {"a": 7.944, "b": 9.078, "c": 7.715, "beta": 109.1}, "sites": [["La", "4g", 0.2278, 0.116, 0.008], ["La", "4g", 0.2423, 0.3661, 0.492], ["Pd", "2e", 0, 0.1241, 0.25], ["Te", "2e", 0, 0.6249, 0.25], ["Te", "2f", 0.5, 0.3774, 0.25], ["Te", "2f", 0.5, 0.8745, 0.25]]}}, "notes_on_the_results": {"notes": ["Through its 4 Te, La1 shares edges with 5 La, and corners with 10 La (La–Te–La 82 to 177°). Through its 5 Te, La2 shares edges with 8 La, and corners with 9 La (La–Te–La 82 to 176°). That count leaves out Pd.", "The formation energy is relative to double hcp La, fcc Pd (ferromagnetic in r²SCAN+rVV10, unlike the real metal; the moments lower that metal by about 10 meV per Pd atom) and trigonal Te.", "No lower state came from starting with parallel or opposed spins."], "on_the_method": {"known_error": "On compounds with a large volume per atom in our tests, it missed measured formation enthalpies by 0.06 eV per atom and volumes by 1.7% on average. Its competing phases and elements may have used any of our builds. Put on one zero, their energies agreed within 0.13 meV per atom in nine of ten, but about one magnetic run in fifty ended in another state."}}, "run_times": {"relaxation_and_ground_state": ["The learned potential PET-MAD, first guess at the structure, which DFT may not use (16 atoms): 17 s on 4 vCPUs (AMD EPYC).", "r²SCAN+rVV10 single point, 11 runs (16 atoms): from 12 s (20 k-points, spin-polarised) to 71 s (180 k-points) on 16 vCPUs, summing to 5.2 min.", "r²SCAN+rVV10 relaxation (16 atoms, 72 k-points, 5 steps): 58 s on 16 vCPUs (Intel Xeon).", "r²SCAN+rVV10 single point with band energies (16 atoms, 90 k-points, bands at 154 k-points): 29 s on 16 vCPUs (AMD EPYC).", "r²SCAN+rVV10 single point with density of states (16 atoms, 40 k-points, 320-point k-mesh for the density of states): 70 s on 16 vCPUs (Intel Xeon).", "r²SCAN+rVV10+SOC single point with density of states (16 atoms, 40 k-points, 320-point k-mesh for the density of states): 98 s on 16 vCPUs (AMD EPYC).", "Together these used 2.5 vCPU-hours."]}}